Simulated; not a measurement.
{"formula": "Ni3SiB", "space_group": "C2/m", "property": "relaxed structure and formation energy", "method": {"name": "r²SCAN", "program": "dft", "known_error": "On alloys and other crystals with few anions or none in our tests, it missed measured formation enthalpies by 0.05 eV per atom and volumes by 1.5% on average. Its competing phases and elements may have used any of our builds. Put on one zero, their energies agreed within 0.13 meV per atom in nine of ten, but about one magnetic run in fifty ended in another state."}, "notes": ["A learned potential took the relaxation's first steps, and DFT finished it. No distortion of lower symmetry was looked for, except any that an order of spins or orbitals brings, so the crystal may be unstable against one.", "The hull is built from a list of measured and predicted phases of these elements, in the same method. Most of those were relaxed by a learned potential and then loosely by DFT, which in a few left the potential's cell as it was.", "In our tests the cohesive energies of 22 transition metals missed by 0.4 eV per atom on average, and a compound carries its elements' errors in proportion.", "The states at the Fermi level are averaged over about 0.1 eV.", "A label such as Ni1 counts that element's sites, in the structure's order.", "The formation energy is relative to ferromagnetic fcc Ni, diamond Si and α-rhombohedral B.", "Our list of phases has no other structure of this formula, so none was compared."], "structure": {"cell": {"a": 11.554, "b": 2.818, "c": 6.052, "beta": 95.5}, "sites": [["Ni", "4i", 0.0532, 0, 0.2063], ["Ni", "4i", 0.2543, 0, 0.8018], ["Ni", "4i", 0.3941, 0, 0.4473], ["Si", "4i", 0.4009, 0, 0.0806], ["B", "4i", 0.2089, 0, 0.4395]], "relaxed_in": "r²SCAN", "before_relaxation": {"source": "a calculated one from the Alexandria database", "space_group": "C2/m", "cell": {"a": 11.693, "b": 2.837, "c": 6.12, "beta": 95.82}, "sites": [["Ni", "4i", 0.0536, 0, 0.2062], ["Ni", "4i", 0.2542, 0, 0.8019], ["Ni", "4i", 0.3938, 0, 0.447], ["Si", "4i", 0.4008, 0, 0.0811], ["B", "4i", 0.2095, 0, 0.4402]]}}, "values": {"formation_energy_eV_per_atom": -0.361, "energy_above_hull_meV_per_atom": 65, "cohesive_energy_eV_per_atom": 5.32, "band_gap_eV": 0.0, "states_at_fermi_level_per_eV_per_atom": 0.28, "unenhanced_sommerfeld_coefficient_mJ_per_K2_per_mol_of_atoms": 0.66, "density_g_per_cm3": 7.28, "volume_Å3_per_atom": 9.81, "magnetic_order": "none", "dimensions_of_bonding": 3, "is_polar": false, "nearest_neighbours_Å": {"B–B": 1.81, "Ni–B": 2.01, "Ni–Si": 2.23}, "neighbours": {"Ni1": "1 B at 2.18 Å, 4 Si (2 at 2.32 and 2 at 2.34 Å) and 9 Ni at 2.55 to 2.83 Å", "Ni2": "3 B (2 at 2.10 and 1 at 2.21 Å), 3 Si (1 at 2.27 and 2 at 2.44 Å) and 4 Ni (2 at 2.59 and 2 at 2.64 Å)", "Ni3": "3 B (2 at 2.01 and 1 at 2.14 Å), 1 Si at 2.23 Å and 10 Ni at 2.47 to 2.83 Å", "Si": "8 Ni at 2.23 to 2.44 Å and 1 Si at 2.57 Å", "B": "2 B at 1.81 Å (102° apart) and 7 Ni at 2.01 to 2.21 Å"}, "lowest_mixture_of_other_formulas": [{"formula": "Ni8Si2B3", "space_group": "Pmmn", "share_of_atoms": 0.557, "formation_energy_eV_per_atom": -0.41, "structure_is_by_analogy": true}, {"formula": "Ni9Si4B2", "space_group": "I-42m", "share_of_atoms": 0.429, "formation_energy_eV_per_atom": -0.459, "structure_is_from": "the Materials Project"}, {"formula": "B", "share_of_atoms": 0.014}], "energy_above_that_mixture_meV_per_atom": 65}, "notes_on_the_results": {"notes": ["The relaxed crystal is itself among the listed phases, one from Alexandria.", "No lower state came from starting with parallel spins.", "Its electrons could fill whole bands, but these overlap the next by at least 1.47 eV."]}, "run_times": {"relaxation_and_ground_state": ["The learned potential PET-OMat, first guess at the structure, which DFT may not use (10 atoms): 8 s on 4 vCPUs (Intel Xeon).", "r²SCAN single point, 3 runs (10 atoms): from 10 s (108 k-points, spin-polarised) to 16 s (360 k-points, spin-polarised, light settings) on 4 vCPUs, summing to 37 s.", "r²SCAN single point, 2 runs (10 atoms): 8 s (1,000 k-points) and 11 s (360 k-points, spin-polarised, light settings) on 16 vCPUs.", "r²SCAN relaxation (10 atoms, 400 k-points, 6 steps): 19 s on 4 vCPUs (Intel Xeon 6975P-C).", "r²SCAN single point with band energies (10 atoms, 540 k-points, bands at 614 k-points): 23 s on 16 vCPUs (Intel Xeon).", "Together these used 15 vCPU-minutes."]}}